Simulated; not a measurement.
{"formula": "MnMoTeO6", "space_group": "P2_12_12", "property": "surface energy and band edges", "of": {"face": "(0 1 3)", "termination": "half a plane of O, with half a plane of Te at 0.61 Å, O (out of MnO2) at 1.06 Å, half a plane of O at 1.23 Å, Mo at 1.43 Å, half a plane of O at 1.76 Å, half a plane of O at 2.14 Å, half a plane of O at 2.58 Å, MnO (out of MnO2) at 2.74 Å, half a plane of Te at 3.19 Å, MnO2 at 3.68 Å, half a plane of O at 3.81 Å and Mo at 4.02 Å beneath it as cut"}, "method": {"name": "r²SCAN+U+rVV10 (U = 1.7 eV on Mn and 2.7 eV on Mo) on a slab, with HSE06 for the band edges that are marked so", "program": "dft", "known_error": "Magnets with a gap are untested, and on ten faces of other crystals ionisation energies were on average 0.8 eV too low in r²SCAN and 0.4 eV off in HSE06, and up to 1.7 and 1.1 too low. No slab in those tests had a U."}, "notes": ["The slab was started in the crystal's magnetic order, and no other was tried at the face.", "The band edges are the crystal's own, and leave out the face's states in the gap.", "Layers, chains or molecules can stay where the learned potential left them, with forces under the limit, so the outer atoms' moves are unsure.", "The moments are sizes, for each element's outermost atoms, however deep those lie. Each is within a sphere whose radius is about 0.4 of its atom's shortest bond, so a change in that bond at the face changes the value by that alone.", "The cut isn't flat, but goes round some atoms.", "The cut breaks 2.2 Mn–O (2.19 Å) and 2.2 Te–O (2.13 Å) bonds per nm², for the two new faces together.", "With a U, the d or f electrons at a face may have several states, and no other was sought.", "The slab is bare and stoichiometric. A learned potential (PET-OMat) chose its cut and starting positions, from which r²SCAN+U+rVV10 relaxed it, with its middle held. A reconstruction may have been missed.", "The values leave out spin–orbit coupling.", "The remaining notes are on the crystal's structure and ground state.", "In our tests on oxides, the gap in r²SCAN with a U missed measured ones by 0.5 eV on average, and was about as often too wide as too narrow.", "r²SCAN+U+rVV10 can choose the wrong magnetic order, or give one to a crystal that really has none."], "values": {"surface_energy_J_per_m2": 0.57, "ionisation_energy_eV": 6.15, "electron_affinity_eV": 3.77, "ionisation_energy_hse06_eV": 6.71, "electron_affinity_hse06_eV": 3.46, "gap_at_face_eV": 1.91, "filled_surface_states_above_valence_top_eV": 0.21, "empty_surface_states_below_conduction_bottom_eV": 0.25, "tensile_surface_stress_averaged_over_directions_N_per_m": 0.3, "outer_atoms_move_out_from_slab_middle_A": {"O": -0.18}, "moment_within_spheres_of_topmost_atoms_μB": {"Mn": 4.1}, "their_moment_within_spheres_in_the_crystal_μB": {"Mn": 4.2}}, "structure": {"cell": {"a": 5.111, "b": 5.279, "c": 8.885}, "sites": [["Mn", "2a", 0, 0, 0.0222], ["Mo", "2b", 0, 0.5, 0.6864], ["Te", "2b", 0, 0.5, 0.2537], ["O", "4c", 0.1614, 0.2943, 0.5699], ["O", "4c", 0.2136, 0.6767, 0.1144], ["O", "4c", 0.2503, 0.1869, 0.2091]], "relaxed_in": "r²SCAN+U+rVV10 (U = 1.7 eV on Mn and 2.7 eV on Mo)", "starting_structure": "a calculated one from the Materials Project", "slab": {"atoms": 108, "thickness_A": 15.5, "surface_cell": {"a": 5.11, "b": 18.16, "gamma": 90.0}}}, "ground_state": {"method": "r²SCAN+U+rVV10", "program": "dft", "energy_above_hull_meV_per_atom": 22, "magnetic_order": "antiferromagnetic"}, "run_times": {"this_property": ["The learned potential PET-OMat, first guess at the structure, which DFT may not use (18 atoms): 13 s on 4 vCPUs (AMD EPYC).", "The learned potential PET-OMat, screening and relaxations of candidate slabs, 3 runs: from 2.6 min (at most 96 atoms, 1 face) to 15 min (at most 96 atoms, 12 faces) on 16 vCPUs, summing to 21 min.", "r²SCAN+U+rVV10 relaxation in a fixed cell, 4 runs (spin-polarised, cell with vacuum): from 42 s (36 atoms, 16 k-points, 5 steps) to 3.8 min (108 atoms, 4 k-points, 8 steps) on 16 vCPUs (AMD EPYC), summing to 7.8 min.", "r²SCAN+U+rVV10 single point, 8 runs (spin-polarised): from 9 s (18 atoms, 48 k-points) to 3.0 min (108 atoms, 8 k-points, cell with vacuum) on 16 vCPUs (AMD EPYC), summing to 7.6 min.", "r²SCAN+U+rVV10 single point with band energies, 2 runs (spin-polarised, cell with vacuum): 1.9 min (54 atoms, 16 k-points, bands at 38 k-points) and 8.2 min (108 atoms, 8 k-points, bands at 14 k-points) on 16 vCPUs (AMD EPYC).", "r²SCAN+U+rVV10 single point with band energies (18 atoms, 32 k-points, bands at 1 k-point, spin-polarised): 23 s on 4 vCPUs (AMD EPYC).", "HSE06 single point with band energies (18 atoms, 32 k-points, bands at 3 k-points, spin-polarised): 92 s on 16 vCPUs (Intel Xeon).", "HSE06 single point, 2 runs (spin-polarised, cell with vacuum): 86 s (36 atoms, 9 k-points) and 5.1 min (72 atoms, 3 k-points) on 16 vCPUs (AMD EPYC).", "Together these used 14 vCPU-hours.", "These runs were for 2 cuts of its faces together."]}}